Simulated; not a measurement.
{"reaction": "As(OEt)3 + H2O → As(OH)(OEt)2 + EtOH", "what": "Exchange of OEt in triethoxyarsine with H2O, in the gas", "ligands": {"OEt": "ethoxo", "OH": "hydroxo"}, "about": "Each species is calculated as one uncharged molecule in vacuum, in its lowest form found, whatever its form in a real solid, liquid or vapour. Molecules are chosen to fill series, and some have never been made.", "series": ["Exchange of OEt in M(OEt)3 with H2O, in the gas", "Exchange of X in AsX3 with H2O, in the gas", "Exchange of OEt in As(OEt)3 with a co-reactant, in the gas"], "method": {"program": "The DFT code, in Gaussian basis sets, with all electrons and scalar relativity (X2C).", "structures": "Shapes, conformers and spins were searched with the learned potential OrbMol-v2. The lowest few of each spin were then relaxed in PBE0-D3(BJ), which also gave the harmonic vibrations. That used x2c-TZVPPall on C and H, and the energies' basis on other atoms.", "energies": "Single points on those structures, each with a search for lower electronic states, in x2c-TZVPPall (quadruple zeta from K on) with added diffuse functions, and with no counterpoise correction. Open shells are unrestricted, and so is a singlet where that lowers it. Each species has the spin that is lowest in ωB97M-V, which is the main method. ωB97M(2) is a double hybrid.", "CCSD(T)": "On restricted Hartree–Fock orbitals, in x2c-TZVPPall, plus MP2's change on going to x2c-QZVPPall with added diffuse functions. Hf to Hg instead have cc-pwCVTZ-PP and cc-pwCVQZ-PP, with core potentials. The valence is correlated, with any shells just under it, and the rest is frozen. It isn't extrapolated to a complete basis.", "thermal_terms": "An ideal gas at 1 bar, of rigid rotors with PBE0-D3(BJ)'s unscaled harmonic vibrations. The entropy of modes under about 100 cm⁻¹ is damped by Grimme's formula. Only one conformer counts, so entropies and free energies of floppy molecules are rough. All the methods share these terms, and the spin–orbit shift.", "charges_and_bond_orders": "Intrinsic charges and spin populations come from the DFT code's own form of intrinsic atomic orbitals, and bond orders are Wiberg–Mayer indices in similar orbitals.", "spin_orbit_coupling": "Only degenerate radicals' first-order lowering is counted, from their PBE0 orbitals, or for a free atom from the DFT code's built-in PBE atom."}, "check_against_measurements": "This reaction counts as unchecked, as the check had too few cases like it. On 30 measured exchange enthalpies (nearly all the mean, per ligand, of replacing all of a centre's halides, methyls or hydrides with HF or water), ωB97M-V is off by a mean of 5 kJ/mol (11%), and passes the marks that were set beforehand.", "check_of_the_search": "Of 139 random reactions that were searched again, with 2.5 times the effort and other random starts, 0 of 263 species and 2 of 32 saddles came out over 4 kJ/mol lower. The largest fall in a barrier was 41 kJ/mol (13%). The reaction enthalpies moved by a mean of 0.1 kJ/mol (0.04%). That leaves out 1 whose repeat hadn't ended.", "products_less_reactants": {"enthalpy_at_298_K_kJ_per_mol": {"ωB97M-V": 1.0, "PBE0-D3(BJ)": 0.9, "r²SCAN-D4": 1.6, "ωB97M(2)": 3.5, "CCSD(T)": 5.6}, "agreement": "The 5 values leave its sign open, as at least one is within 4 kJ/mol of zero. They span 5 kJ/mol.", "its_parts_kJ_per_mol": {"ωB97M-V electronic energy": -0.1, "spin–orbit shift": 0.0, "PBE0-D3(BJ) zero-point energy": 4.8, "heating to 298 K": -3.7}, "PBE0-D3(BJ)_entropy_at_298_K_J_per_mol_K": 27, "ωB97M-V_Gibbs_energy_at_1_bar_kJ_per_mol": {"298 K": -7, "500 K": -15, "700 K": -23}, "D3(BJ)_dispersion's_part_of_PBE0's_value_kJ_per_mol": 5.4}, "barrier": {"path": "One step, in the reactant's spin, in which one molecule of the co-reactant binds to the centre, and passes a hydrogen to the leaving ligand's donor atom. No other mechanism was searched, and one may be faster. Any complex of the two reactants isn't calculated here. Where a Lewis acid meets a base such as NH3 or H2O, the barrier from their complex can be higher by 100 kJ/mol or more.", "search": "It's the lowest found in 48 tries with the learned potential OrbMol-v2, refined in ωB97M-V. Only the potential's own saddle, which lies close by, was followed downhill to both sides.", "check_against_measurements": "This kind of step is unchecked, as the check had no such case. A check on 9 measured activation energies (of β-hydride elimination from alkyls of B, Al and Ga, and of the decay of SiH4, Si2H6 and GeH4) missed its marks, as only 5 gave a saddle in PBE0. With ωB97M-V added for such saddles, 9 of the same cases give one, and ωB97M-V is off by a mean of 10 kJ/mol (6.3%), and most on Si2H6, whose saddle lies under its products. Its changes between like molecules are 83% off, and too few are clear for a verdict.", "notes": ["PBE0-D3(BJ) gave no saddle here that could be followed down to both sides, so for this barrier the structures and vibrations of the saddle and the reactants are ωB97M-V's."], "from_the_separate_reactants_to_the_saddle_without_tunnelling": {"enthalpy_at_298_K_kJ_per_mol": {"ωB97M-V": 95.2, "PBE0-D3(BJ)": 90.8, "r²SCAN-D4": 83.0, "ωB97M(2)": 99.9, "CCSD(T)": 103.3}, "agreement": "The 5 values agree on its sign. They span 20 kJ/mol, or 21% of ωB97M-V's.", "its_parts_kJ_per_mol": {"ωB97M-V electronic energy": 94.2, "spin–orbit shift": 0.0, "ωB97M-V zero-point energy": 7.6, "heating to 298 K": -6.6}, "ωB97M-V_entropy_at_298_K_J_per_mol_K": -173, "ωB97M-V_Gibbs_energy_at_1_bar_kJ_per_mol": {"298 K": 147, "500 K": 181, "700 K": 214}, "D3(BJ)_dispersion's_part_of_PBE0's_value_kJ_per_mol": -12.3}, "saddle_in_ωB97M-V_with_PBE0's_charges_and_orders": {"imaginary_wavenumber_cm⁻¹": 148, "breaking": [{"bond": "O–H", "length_Å": 1.544, "order": 0.2}, {"bond": "As–O", "length_Å": 2.072, "order": 0.41}], "forming": [{"bond": "O–H", "length_Å": 1.017, "order": 0.63}, {"bond": "As–O", "length_Å": 2.123, "order": 0.43}], "moving_hydrogen's_intrinsic_charge_e": 0.39, "centre's_intrinsic_charge_e": 1.24, "atoms_Å": "As 0.000 0.000 0.000; C 0.458 3.467 -1.206; C 0.947 2.068 -1.537; O -0.095 1.112 -1.443; H -0.375 3.738 -1.855; H 0.124 3.526 -0.170; H 1.257 4.196 -1.351; H 1.785 1.804 -0.875; H 1.332 2.036 -2.558; C -3.132 -2.024 0.426; C -1.777 -2.151 -0.233; O -1.331 -0.877 -0.715; H -3.840 -1.545 -0.250; H -3.518 -3.012 0.682; H -3.048 -1.441 1.341; H -1.833 -2.795 -1.112; H -1.058 -2.575 0.466; C -2.892 3.074 1.143; C -2.376 1.856 0.413; O -1.113 1.445 0.983; H -3.062 2.858 2.198; H -2.183 3.897 1.068; H -3.838 3.392 0.705; H -3.073 1.021 0.470; H -2.175 2.059 -0.636; O -0.662 -0.668 1.903; H -1.197 0.771 1.739; H 0.087 -0.817 2.485"}}, "rates": {"method": "Transition-state theory for this one path, with no tunnelling or recrossing, for a free precursor molecule in 100 Pa of the co-reactant. It's capped where the step or its reverse would outrun the collisions of hard spheres 5 Å across. Where the two bind by over about 90 kJ/mol, most of the precursor can be held as their complex, and reacts more slowly than this. It's the forward rate alone, in the high-pressure limit, so a small molecule at a reactor's pressure can be far slower, and a surface far faster. The rates aren't checked against measurements, and an error of 10 kJ/mol changes one 8-fold at 300 °C. The methods share their entropies, whose error can be tenfold too, and isn't in the spread.", "200 °C": {"log10_of_the_rate_per_s": {"ωB97M-V": -9.5, "PBE0-D3(BJ)": -9.0, "r²SCAN-D4": -8.1, "ωB97M(2)": -10.0, "CCSD(T)": -10.4}, "spread_across_methods_in_powers_of_ten": 2.2, "in_ωB97M-V": {"set_by": "the saddle", "ΔH_kJ_per_mol": 95, "log10_of_the_prefactor_of_exp(−ΔH/RT)_per_s": 1.0}}, "300 °C": {"log10_of_the_rate_per_s": {"ωB97M-V": -7.5, "PBE0-D3(BJ)": -7.1, "r²SCAN-D4": -6.4, "ωB97M(2)": -7.9, "CCSD(T)": -8.2}, "spread_across_methods_in_powers_of_ten": 1.9, "in_ωB97M-V": {"set_by": "the saddle", "ΔH_kJ_per_mol": 95, "log10_of_the_prefactor_of_exp(−ΔH/RT)_per_s": 1.2}}, "400 °C": {"log10_of_the_rate_per_s": {"ωB97M-V": -6.1, "PBE0-D3(BJ)": -5.8, "r²SCAN-D4": -5.2, "ωB97M(2)": -6.5, "CCSD(T)": -6.7}, "spread_across_methods_in_powers_of_ten": 1.6, "in_ωB97M-V": {"set_by": "the saddle", "ΔH_kJ_per_mol": 96, "log10_of_the_prefactor_of_exp(−ΔH/RT)_per_s": 1.3}}}, "species": [{"species": "As(OEt)3", "name": "triethoxyarsine", "formula": "C6H15AsO3", "spin": "singlet", "starts_relaxed": {"by the learned potential": 48, "by DFT, until clearly higher": 3}, "in_PBE0-D3(BJ)": {"bonds_to_the_centre": [{"ligand": "OEt", "count": 1, "distances_Å": {"As–O": 1.79}, "bond_order": 0.77, "relaxed_force_constant_N_per_m": 328, "ligand's_intrinsic_charge_e": -0.43}, {"ligand": "OEt", "count": 1, "distances_Å": {"As–O": 1.773}, "bond_order": 0.8, "relaxed_force_constant_N_per_m": 356, "ligand's_intrinsic_charge_e": -0.42}, {"ligand": "OEt", "count": 1, "distances_Å": {"As–O": 1.757}, "bond_order": 0.86, "relaxed_force_constant_N_per_m": 369, "ligand's_intrinsic_charge_e": -0.4}], "angles_degrees": {"O–As–O": [94, 97, 101]}, "centre's_charge_e": {"intrinsic": 1.24, "Bader": 1.8}, "dipole_moment_D": 1.46, "highest_filled_level_eV": -7.42, "orbital_gap_eV": 7.23, "zero_point_energy_kJ_per_mol": 556.2, "entropy_at_298_K_J_per_mol_K": 501, "strongest_harmonic_infrared_bands_[cm⁻¹,km/mol]": [[635, 116], [665, 108], [1078, 228], [1093, 245], [2992, 94]], "atoms_Å": "As 0.000 0.000 0.000; C 1.598 2.841 -2.347; C 1.202 2.234 -1.025; O 0.180 1.274 -1.243; H 1.990 2.077 -3.020; H 0.736 3.308 -2.825; H 2.368 3.603 -2.202; H 0.836 3.010 -0.342; H 2.076 1.769 -0.547; C -2.131 -2.335 -2.503; C -0.991 -1.431 -2.107; O -1.312 -0.819 -0.867; H -3.055 -1.763 -2.595; H -1.922 -2.811 -3.463; H -2.283 -3.114 -1.754; H -0.825 -0.659 -2.864; H -0.062 -2.011 -2.020; C -3.426 0.682 1.197; C -2.212 1.482 0.793; O -1.012 0.814 1.183; H -3.439 -0.275 0.675; H -3.422 0.494 2.272; H -4.338 1.228 0.946; H -2.209 1.664 -0.285; H -2.202 2.453 1.295"}}, {"species": "H2O", "name": "water", "formula": "H2O", "smiles": "O", "spin": "singlet"}, {"species": "As(OH)(OEt)2", "name": "diethoxy(hydroxy)arsine", "formula": "C4H11AsO3", "spin": "singlet", "starts_relaxed": {"by the learned potential": 48, "by DFT, until clearly higher": 3}, "in_PBE0-D3(BJ)": {"bonds_to_the_centre": [{"ligand": "OH", "count": 1, "distances_Å": {"As–O": 1.768}, "bond_order": 0.85, "relaxed_force_constant_N_per_m": 368, "ligand's_intrinsic_charge_e": -0.42}, {"ligand": "OEt", "count": 1, "distances_Å": {"As–O": 1.791}, "bond_order": 0.78, "relaxed_force_constant_N_per_m": 330, "ligand's_intrinsic_charge_e": -0.43}, {"ligand": "OEt", "count": 1, "distances_Å": {"As–O": 1.772}, "bond_order": 0.82, "relaxed_force_constant_N_per_m": 338, "ligand's_intrinsic_charge_e": -0.42}], "angles_degrees": {"O–As–O": [92, 99, 102]}, "centre's_charge_e": {"intrinsic": 1.26, "Bader": 1.82}, "dipole_moment_D": 2.18, "highest_filled_level_eV": -7.75, "orbital_gap_eV": 7.47, "zero_point_energy_kJ_per_mol": 407.2, "entropy_at_298_K_J_per_mol_K": 447, "strongest_harmonic_infrared_bands_[cm⁻¹,km/mol]": [[661, 128], [928, 93], [1087, 171], [1104, 104], [3135, 92]], "atoms_Å": "As 0.000 0.000 0.000; O -1.493 -0.170 0.932; H -2.220 0.234 0.446; C -0.685 2.806 -2.853; C 0.014 1.638 -2.204; O -0.740 1.229 -1.072; H -0.132 3.137 -3.734; H -0.764 3.642 -2.158; H -1.692 2.523 -3.165; H 0.108 0.806 -2.911; H 1.030 1.926 -1.903; C -0.959 -2.870 -2.726; C -1.267 -1.776 -1.734; O -0.062 -1.403 -1.080; H -0.531 -3.736 -2.220; H -0.244 -2.523 -3.474; H -1.870 -3.184 -3.239; H -1.702 -0.908 -2.242; H -1.993 -2.124 -0.992"}}, {"species": "EtOH", "name": "ethanol", "formula": "C2H6O", "smiles": "CCO", "spin": "singlet"}], "run_times": ["search over shapes, conformers and spins, with the learned potential OrbMol-v2, 4 runs (3 to 25 atoms): 13 to 218 s each on 4 vCPUs (AMD EPYC).", "PBE0-D3(BJ) relaxations and vibrations, in the DFT code, 2 runs (19 to 25 atoms): 282 to 409 s each on 8 vCPUs (AMD EPYC).", "single points in four functionals, with PBE0's charges and bond orders, in the DFT code, 3 runs (19 to 25 atoms): 101 to 180 s each on 8 vCPUs (AMD EPYC).", "PBE0-D3(BJ) relaxations and vibrations, in the DFT code, 2 runs (3 to 9 atoms): 7 to 13 s each on 4 vCPUs (AMD EPYC).", "single points in four functionals, with PBE0's charges and bond orders, in the DFT code, 3 runs (3 to 9 atoms): 9 to 28 s each on 4 vCPUs (AMD EPYC).", "CCSD(T) in a triple-zeta basis, and MP2 in a quadruple-zeta one, in the DFT code, 2 runs (25 to 28 atoms): 29 to 43 s each on one H200.", "CCSD(T) in a triple-zeta basis, and MP2 in a quadruple-zeta one, in the DFT code, 2 runs (3 atoms): 3 to 4 s each on 4 vCPUs (AMD EPYC).", "CCSD(T) in a triple-zeta basis, and MP2 in a quadruple-zeta one, in the DFT code (19 atoms): 485 s on 16 vCPUs (AMD EPYC).", "CCSD(T) in a triple-zeta basis, and MP2 in a quadruple-zeta one, in the DFT code (9 atoms): 7 s on 8 vCPUs (AMD EPYC).", "search for the saddle point, with the learned potential OrbMol-v2 (28 atoms): 1,041 s on 4 vCPUs (AMD EPYC).", "PBE0-D3(BJ) saddle search and vibrations, in the DFT code (28 atoms): 819 s on 16 vCPUs (AMD EPYC).", "ωB97M-V saddle search, relaxations and vibrations, in the DFT code (28 atoms): 539 s on 16 vCPUs (AMD EPYC).", "single points in four functionals, with PBE0's charges and bond orders, in the DFT code (28 atoms): 125 s on 16 vCPUs (AMD EPYC).", "CCSD(T) in a triple-zeta basis, and MP2 in a quadruple-zeta one, in the DFT code (25 atoms): 32 s on one H100."]}